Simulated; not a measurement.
{"molecule": "NiFCl", "what": "The cross section and rate for the ionisation of chlorofluoronickel by electrons, with its polarisability, in the gas", "formula": "ClFNi", "about": "Each species is calculated as one molecule in vacuum, in its lowest form found. Molecules are chosen to fill series, and some have never been made.", "series": ["The ions of MFCl, in the gas", "The ions of NiClX, in the gas", "The ions of NiFX, in the gas", "The ions of NiF₂₋ₙClₙ, in the gas"], "method": {"structure": "The lowest form found of the neutral, a triplet, from starts that the learned potential OrbMol-v2 proposed. It was relaxed in ωB97X-D3(BJ), in PySCF.", "cross_section": "The binary-encounter-Bethe (BEB) model of Kim and Rudd (Phys. Rev. A 50, 3954), a formula with no fitted constant, on the binding and kinetic energies of Hartree–Fock orbitals from PySCF 2.15.1. Those are in def2-TZVP. The level with the largest share (42%) of the orbital that ωB97X-D3(BJ)'s ion lacks is moved to ωB97M-V's vertical ionisation energy, as is any that lies above that, and the others keep Hartree–Fock's energies, which are often too deep. The rates depend strongly on those levels, so they're rougher than the peak. It's the total over all the ions that a collision gives, but leaves out excitation followed by autoionisation. Orbitals of like energies are listed together. Atoms beyond Ne have that basis uncontracted, and SBKJC core potentials, after Huo and Kim (Chem. Phys. Lett. 319, 576). Ionisation from those cores is left out.", "on_G₀W₀'s_levels": "The same sum, on ωB97X-D3(BJ)'s orbitals in that basis, with their binding energies from PySCF's G₀W₀ (density-fitted, by analytic continuation), and with no level moved. Each estimates a band of the photoelectron spectrum, without spin–orbit coupling, though beyond about 20 eV a real band often breaks up into satellites. Levels that DFT puts deeper than 40 eV only keep DFT's energies, and are marked so. A level's make-up is Löwdin's, in the free atoms' orbitals. Each spin has levels of its own, which only roughly stand for the ion's multiplets.", "dipole_and_polarisability": "ωB97M-V without its VV10 term, in PySCF, with all electrons in x2c-TZVPPall and diffuse functions. The polarisability is the electronic part alone, from the dipole in small static fields."}, "checks_against_measurements": ["On 1 measured peak cross section of a transition metal's compound, BEB on Hartree–Fock's levels is off by 0.30 Å² (2.0%), but that is too few to judge. BEB on G₀W₀'s levels is off by 9.7%.", "The rates, and the cross sections away from the peak, aren't checked.", "On 23 measured first photoelectron bands of transition metals' compounds (mostly closed shells), G₀W₀ is off by a mean of 0.25 eV (2.6%) and at most 0.7 eV, which passes the limit of 5% that was set beforehand. Their deeper levels aren't checked.", "On 16 measured polarisabilities (of hydrides, halides, three metallocenes and OsO4), ωB97M-V is off by a mean of 0.31 Å³ (3.6%), which passes the limit of 6% that was set beforehand, as do its trends. It had no case like this one, so this counts as unchecked."], "vertical_ionisation_energy_eV": {"ωB97M-V": 11.77, "PBE0-D3(BJ)": 11.51, "r²SCAN-D4": 11.22, "B2GP-PLYP-D3(BJ)": 11.88, "CCSD(T)": 11.83}, "Hartree–Fock_orbitals_[binding_eV,kinetic_eV,electrons]": [[12.7, 28.5, 2], [12.8, 25.3, 2], [13.7, 43.6, 1], [14.0, 33.9, 1], [15.7, 114.7, 1, "moved to the ionisation energy"], [16.1, 89.1, 4], [16.2, 104.4, 1], [19.1, 231.6, 2], [20.1, 174.9, 1], [21.2, 247.7, 2], [21.8, 204.6, 1], [23.1, 244.5, 2], [29.4, 18.7, 2], [41.0, 105.5, 2], [88.2, 125.8, 3], [95.5, 127.7, 3], [134.9, 66.3, 1], [141.0, 66.9, 1], [713.8, 1013.4, 2]], "BEB_cross_section_Å²": {"12 eV": 0.00395, "15 eV": 0.484, "20 eV": 1.79, "30 eV": 3.82, "50 eV": 5.77, "70 eV": 6.41, "100 eV": 6.55, "200 eV": 5.74, "500 eV": 3.76, "1000 eV": 2.41}, "its_peak": {"eV": 92, "Å²": 6.56}, "BEB_rate_coefficient_for_Maxwellian_electrons_m³_per_s": {"kT = 2 eV": {"value": 6.2e-17, "with_the_methods'_highest_and_lowest_ionisation_energies": [6.1e-17, 6.5e-17]}, "kT = 3 eV": {"value": 7.2e-16, "with_the_methods'_highest_and_lowest_ionisation_energies": [7.2e-16, 7.4e-16]}, "kT = 5 eV": {"value": 6.1e-15, "with_the_methods'_highest_and_lowest_ionisation_energies": [6e-15, 6.2e-15]}, "kT = 10 eV": {"value": 3.7e-14, "with_the_methods'_highest_and_lowest_ionisation_energies": [3.7e-14, 3.8e-14]}}, "on_G₀W₀'s_levels": {"G₀W₀_levels_[binding_eV,kinetic_eV,electrons,make-up]": [[12.3, 45.0, 3, "89% Cl 3p"], [12.3, 119.6, 1, "37% Ni 3d, 33% Cl 3p"], [12.4, 36.9, 1, "89% Cl 3p"], [13.0, 87.2, 1, "53% Cl 3p, 23% Ni 3d"], [13.5, 156.5, 2, "52% F 2p, 46% Ni 3d"], [13.9, 72.9, 1, "46% Cl 3p, 42% F 2p"], [14.2, 97.9, 3, "75% F 2p"], [14.4, 162.6, 2, "57% Ni 3d, 39% F 2p"], [15.1, 245.2, 2, "98% Ni 3d"], [16.5, 136.7, 1, "43% Ni 3d, 42% F 2p"], [16.8, 215.3, 2, "86% Ni 3d"], [17.1, 165.9, 1, "58% Ni 3d, 29% F 2p"], [25.3, 17.3, 2, "92% Cl 3s"], [35.6, 107.2, 2, "94% F 2s"], [76.6, 125.5, 3, "100% Ni 3p", "DFT's"], [79.6, 126.7, 3, "100% Ni 3p", "DFT's"], [117.7, 66.0, 1, "100% Ni 3s", "DFT's"], [120.4, 66.5, 1, "100% Ni 3s", "DFT's"], [673.0, 1012.9, 2, "100% F 1s", "DFT's"]], "BEB_cross_section_Å²": {"15 eV": 0.543, "20 eV": 1.96, "30 eV": 4.09, "50 eV": 6.21, "70 eV": 6.98, "100 eV": 7.26, "200 eV": 6.54, "500 eV": 4.37, "1000 eV": 2.82}, "its_peak": {"eV": 102, "Å²": 7.26}, "BEB_rate_coefficient_for_Maxwellian_electrons_m³_per_s": {"kT = 2 eV": 7e-17, "kT = 3 eV": 8e-16, "kT = 5 eV": 6.6e-15, "kT = 10 eV": 4e-14}, "agreement": "Its first level, at 12.28 eV, is 4% above ωB97M-V's vertical ionisation energy without its spin–orbit shift. Its peak is 11% above that on Hartree–Fock's levels, and its rate at kT = 3 eV is 11% above theirs."}, "in_ωB97M-V": {"dipole_moment_D": 0.6, "mean_polarisability_Å³": 5.74}, "atoms_in_ωB97X-D3(BJ)_Å": "Ni 0.000 0.000 0.000; F -0.803 0.883 1.246; Cl 0.948 -1.056 -1.485", "run_times": ["ωB97X-D3(BJ) relaxations of a neutral species, with its vibrations, and its single points in four functionals and with spin–orbit coupling, and its ions at that structure, its Hartree–Fock orbitals and its dipole in small fields, in PySCF (3 atoms): 629 s on 4 vCPUs (AMD EPYC).", "ωB97X-D3(BJ) single points of a neutral and its cation, with the neutral's Hartree–Fock orbitals and G0W0 levels, in PySCF (3 atoms): 51 s on 4 vCPUs (Intel Xeon)."]}